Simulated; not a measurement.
{"formula": "Na2CS3", "space_group": "C2/c", "property": "effective masses", "method": {"name": "r²SCAN without spin–orbit coupling or phonons, as the bare bands' conductivity masses, averaged over each edge's carriers at 300 K", "program": "The DFT code and BoltzTraP2 26.3.1", "known_error": "In our tests against HSE06 with spin–orbit coupling, r²SCAN's mean masses were 8% off for the electrons of 12 semiconductors and 13% off for the holes of nine, which were mostly too light."}, "notes": ["A carrier's mass is the harmonic mean over directions.", "The distance to the next band is the least at one k-point, among the states within 0.1 eV of the edge.", "Values are capped at 50 mₑ. A heavier mass is only rough, and the interpolation's noise can make it far too light.", "Coordinates of k are in the reciprocal axes of the conventional cell.", "The remaining notes are on the crystal's structure and ground state.", "The gap in r²SCAN is typically 20 to 30% too narrow, by our tests."], "values": {"electron_mass_mₑ": 1.0, "electron_masses_by_direction_mₑ": {"along b": 0.75, "at 14° from the normal to the bc plane": 0.82, "at 14° from c": 2.2}, "electron_density_of_states_mass_mₑ": 1.7, "effective_density_of_conduction_states_at_300_K_per_cm3": 5.5e+19, "conduction_bottom_at": "near k = (0.79, 0, −0.57)", "distance_to_the_next_conduction_band_eV": 0.11, "hole_mass_mₑ": 1.6, "hole_masses_by_direction_mₑ": {"along b": 0.9, "along [101]": 1.3, "at 10° from [10−1]": "over 50"}, "hole_density_of_states_mass_mₑ": 5.1, "effective_density_of_valence_states_at_300_K_per_cm3": 2.9e+20, "valence_top_at": "zone-boundary point k = (0.5, 0.5, −0.5)", "distance_to_the_next_valence_band_eV": 0.18}, "structure": {"cell": {"a": 10.006, "b": 6.329, "c": 8.511, "beta": 107.14}, "sites": [["Na", "8f", 0.1293, 0.2013, 0.108], ["C", "4e", 0, 0.5886, 0.25], ["S", "4e", 0, 0.8607, 0.25], ["S", "8f", 0.132, 0.4512, 0.3873]], "relaxed_in": "r²SCAN", "starting_structure": "a calculated one from the Materials Project"}, "ground_state": {"method": "r²SCAN", "program": "dft", "energy_above_hull_meV_per_atom": 98, "magnetic_order": "none"}, "notes_on_the_results": {"notes": ["Holes, whose edge lies at the zone-boundary point k = (0.5, 0.5, −0.5): 0.90 mₑ along b, 1.26 along [101] and 250 at 10° from [10−1], with a harmonic mean of 1.57. Their density-of-states mass, with all bands and valleys, is 5.13 mₑ. At the edge's own wavevector, the next band lies 0.33 eV lower. Among the states within 0.1 eV of the edge, that vertical distance falls to about 0.18 eV."]}, "run_times": {"this_property": ["r²SCAN single point with band energies, 5 runs (12 atoms, 42 k-points): from 8 s (bands at 69 k-points) to 15 s (bands at 320 k-points) on 16 vCPUs (AMD EPYC), summing to 65 s.", "r²SCAN single point with band energies (12 atoms, 42 k-points, bands at 2 k-points): 9 s on 4 vCPUs (AMD EPYC).", "BoltzTraP2, band interpolation and Boltzmann transport (12 atoms, 4 bands, 571 irreducible k-points): 7 s on 4 vCPUs (AMD EPYC).", "Together these used 18 vCPU-minutes."]}}